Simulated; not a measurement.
{"formula": "Yb2AlGe3", "space_group": "Pnma", "property": "Bader charges", "method": {"name": "r²SCAN, with Bader's analysis of the density", "program": "our DFT code", "known_error": "In our tests on over 100 crystals, our DFT code's and VASP's mean charges of an element differed by 0.01 e in the median, and by about 0.3 e at most, in perchlorates, where our DFT code's match a calculation with all the electrons."}, "notes": ["Sites are numbered by element in the order of the structure's list, and are given only where an element's atoms differ by 0.05 e or more.", "A Bader charge is not an oxidation state: in a salt it's usually smaller, and in an alloy it also counts how the atoms share the space.", "Our own script averages the atoms' charges, and gives any maximum of the density on a bond between two like atoms of a non-metal or metalloid to those atoms.", "Electrons between the atoms, as in an electride, count as an atom's unless the density has a maximum there.", "The values leave out spin–orbit coupling.", "The remaining notes are on the crystal's structure and ground state.", "r²SCAN binds trivalent Yb too weakly, by about 0.6 eV for each Yb atom beyond its usual error, and divalent YbCl₂ by 0.4, in our tests against measurement. It also puts Yb's filled 4f levels too high, which narrows the gap of a compound of divalent Yb or closes it."], "caution": "The crystal's structure or ground state is in some doubt; see the notes after the results.", "structure": {"cell": {"a": 6.829, "b": 4.157, "c": 18.081}, "sites": [["Yb", "4c", 0.1678, 0.25, 0.0826], ["Yb", "4c", 0.1943, 0.25, 0.2987], ["Al", "4c", 0.4572, 0.25, 0.9403], ["Ge", "4c", 0.1239, 0.25, 0.6866], ["Ge", "4c", 0.2482, 0.25, 0.4657], ["Ge", "4c", 0.4913, 0.25, 0.685]], "relaxed_in": "r²SCAN", "starting_structure": "a calculated one from the Materials Project"}, "values": {"mean_charges_e": {"Yb": 1.4, "Al": 1.55, "Ge": -1.45}, "charges_of_unlike_sites_e": {"Ge1": -1.31, "Ge2": -2.15, "Ge3": -0.89}, "mean_basin_volumes_Å3": {"Yb": 16.7, "Al": 9.9, "Ge": 28.4}}, "ground_state": {"method": "r²SCAN", "program": "our DFT code", "energy_above_hull_meV_per_atom": 0, "magnetic_order": "none"}, "notes_on_the_results": {"notes": ["The remaining notes are on the crystal's structure and ground state.", "Spin–orbit coupling takes the ground state's density of states at the Fermi level from 0.73 to 2.56 per eV per atom. So large a change may come from a sharp peak, and is then unreliable."]}, "run_times": {"this_property": ["Our DFT code, r²SCAN single point with Bader charges (24 atoms, 180 k-points): 60 s on 16 vCPUs (AMD EPYC)."]}}